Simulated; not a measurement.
{"series": "Capture at the (-1/-2) level of N_O in crystalline InGaZnO₄, with Ga and Zn ordered in rows, alone and with a neighbouring defect", "what_changes": "the neighbour", "about": "These values are gathered from the members' own records, and the series may have further members that aren't given here. A pair of members is compared in the methods that have both. The methods disagree on it if two put it in opposite orders, each by more than any stated margin, and it's otherwise too close to tell if one is within that margin. Signs are counted likewise. A percentage is null where the mean size is within the margin. Agreement between methods doesn't show that they're right.", "quantities": [{"quantity": "the level above the valence band, in eV", "methods_and_checks": ["DFT, in supercells of 120 to 224 sites, with the screened hybrid HSE06, r²SCAN with 1/ε∞ of exact exchange (DD-r²SCAN), the middle-range hybrid HISS and plain r²SCAN. Each has its own band edges and its own curves, along the line between the two charges' minima. A small v is a vacancy. HSE06's levels passed their lab check, missing 55 measured ones, mostly in Si, Ge and GaN, by 0.13 eV on average (10% of the gap), while HISS's and r²SCAN's failed it. HSE06's differences within a host missed by 0.14 eV, nearly their own mean size, its only three in oxides were about 0.4 eV too shallow, and no gate oxide or silicon nitride was checked."], "members": [{"member": "Li_Zn–N_O", "note": "It lies on site 3 of O's 4 kinds (2 Ga and 2 Zn at a mean 2.03 Å in the crystal). Its own record has further notes. It's outside the gap in r²SCAN.", "HSE06": 2.89, "DD-r²SCAN": 3.64, "HISS": 3.6, "r²SCAN": 2.0}, {"member": "N_O–N_O", "note": "It lies on site 3 of O's 4 kinds (2 Ga and 2 Zn at a mean 2.03 Å in the crystal) and site 3 of O's 4 kinds (2 Ga and 2 Zn at a mean 2.03 Å in the crystal). Its own record has further notes.", "HSE06": 2.34, "DD-r²SCAN": 3.06, "HISS": 3.01, "r²SCAN": 1.49}, {"member": "N_O–F_i", "note": "It lies on site 3 of O's 4 kinds (2 Ga and 2 Zn at a mean 2.03 Å in the crystal). Its own record has further notes.", "HSE06": 2.51, "DD-r²SCAN": 3.22, "HISS": 3.15, "r²SCAN": 1.66}, {"member": "N_O–Zn_Ga", "note": "It lies on site 3 of O's 4 kinds (2 Ga and 2 Zn at a mean 2.03 Å in the crystal). Its own record has further notes.", "HSE06": 2.64, "DD-r²SCAN": 3.38, "HISS": 3.33, "r²SCAN": 1.78}], "agreement": {"margin": 0.03, "all methods": {"on_each_member's_sign": {"agree": 4, "disagree": 0}, "on_each_pair's_order": {"agree": 6, "disagree": 0}}, "DD-r²SCAN against HSE06": {"on_each_member's_sign": {"agree": 4, "disagree": 0}, "on_each_pair's_order": {"agree": 6, "disagree": 0}, "mean_difference": 0.73, "mean_absolute_difference_as_percent_of_the_mean_size": 28.1, "mean_absolute_difference_in_changes_between_members_as_percent_of_their_mean_size": 7.9}, "HISS against HSE06": {"on_each_member's_sign": {"agree": 4, "disagree": 0}, "on_each_pair's_order": {"agree": 6, "disagree": 0}, "mean_difference": 0.677, "mean_absolute_difference_as_percent_of_the_mean_size": 26.1, "mean_absolute_difference_in_changes_between_members_as_percent_of_their_mean_size": 12.9}, "r²SCAN against HSE06": {"on_each_member's_sign": {"agree": 4, "disagree": 0}, "on_each_pair's_order": {"agree": 6, "disagree": 0}, "mean_difference": -0.863, "mean_absolute_difference_as_percent_of_the_mean_size": 33.2, "mean_absolute_difference_in_changes_between_members_as_percent_of_their_mean_size": 7.3}}}, {"quantity": "the mean of the two charges' relaxation energies, in eV", "methods_and_checks": ["DFT, in supercells of 120 to 224 sites, with the screened hybrid HSE06, r²SCAN with 1/ε∞ of exact exchange (DD-r²SCAN), the middle-range hybrid HISS and plain r²SCAN. Each has its own band edges and its own curves, along the line between the two charges' minima. A small v is a vacancy. These missed their lab check: 20 in HSE06, mostly in GaN, were too large by 0.17 eV on average (53% of their mean), as an offset and not a factor, though changes within a host were good to 28%."], "members": [{"member": "Li_Zn–N_O", "note": "It lies on site 3 of O's 4 kinds (2 Ga and 2 Zn at a mean 2.03 Å in the crystal). Its own record has further notes.", "HSE06": 1.39, "DD-r²SCAN": 1.47, "HISS": 1.53}, {"member": "N_O–N_O", "note": "It lies on site 3 of O's 4 kinds (2 Ga and 2 Zn at a mean 2.03 Å in the crystal) and site 3 of O's 4 kinds (2 Ga and 2 Zn at a mean 2.03 Å in the crystal). Its own record has further notes.", "HSE06": 1.17, "DD-r²SCAN": 1.31, "HISS": 1.4, "r²SCAN": 0.85}, {"member": "N_O–F_i", "note": "It lies on site 3 of O's 4 kinds (2 Ga and 2 Zn at a mean 2.03 Å in the crystal). Its own record has further notes.", "HSE06": 1.12, "DD-r²SCAN": 1.23, "HISS": 1.31, "r²SCAN": 0.91}, {"member": "N_O–Zn_Ga", "note": "It lies on site 3 of O's 4 kinds (2 Ga and 2 Zn at a mean 2.03 Å in the crystal). Its own record has further notes.", "HSE06": 1.15, "DD-r²SCAN": 1.28, "HISS": 1.36, "r²SCAN": 0.91}]}, {"quantity": "the classical barrier to capturing an electron, in eV, where the level is in the gap and the curves give one under 2.5", "methods_and_checks": ["DFT, in supercells of 120 to 224 sites, with the screened hybrid HSE06, r²SCAN with 1/ε∞ of exact exchange (DD-r²SCAN), the middle-range hybrid HISS and plain r²SCAN. Each has its own band edges and its own curves, along the line between the two charges' minima. A small v is a vacancy. These missed their lab check: half of 16 in HSE06 were 0.12 to 2.3 eV where the measured activation energy is under 0.09, so a high one doesn't show that the real capture is slow."], "members": [{"member": "Li_Zn–N_O", "note": "It lies on site 3 of O's 4 kinds (2 Ga and 2 Zn at a mean 2.03 Å in the crystal). Its own record has further notes."}, {"member": "N_O–N_O", "note": "It lies on site 3 of O's 4 kinds (2 Ga and 2 Zn at a mean 2.03 Å in the crystal) and site 3 of O's 4 kinds (2 Ga and 2 Zn at a mean 2.03 Å in the crystal). Its own record has further notes.", "HSE06": 0.08, "DD-r²SCAN": 0.03, "HISS": 0.04}, {"member": "N_O–F_i", "note": "It lies on site 3 of O's 4 kinds (2 Ga and 2 Zn at a mean 2.03 Å in the crystal). Its own record has further notes.", "DD-r²SCAN": 0.04, "HISS": 0.04}, {"member": "N_O–Zn_Ga", "note": "It lies on site 3 of O's 4 kinds (2 Ga and 2 Zn at a mean 2.03 Å in the crystal). Its own record has further notes.", "DD-r²SCAN": 0.08}]}, {"quantity": "the classical barrier to capturing a hole, in eV, where the level is in the gap and the curves give one under 2.5", "methods_and_checks": ["DFT, in supercells of 120 to 224 sites, with the screened hybrid HSE06, r²SCAN with 1/ε∞ of exact exchange (DD-r²SCAN), the middle-range hybrid HISS and plain r²SCAN. Each has its own band edges and its own curves, along the line between the two charges' minima. A small v is a vacancy. These missed their lab check: half of 16 in HSE06 were 0.12 to 2.3 eV where the measured activation energy is under 0.09, so a high one doesn't show that the real capture is slow."], "members": [{"member": "Li_Zn–N_O", "note": "It lies on site 3 of O's 4 kinds (2 Ga and 2 Zn at a mean 2.03 Å in the crystal). Its own record has further notes. HSE06's rests on an extended curve."}, {"member": "N_O–N_O", "note": "It lies on site 3 of O's 4 kinds (2 Ga and 2 Zn at a mean 2.03 Å in the crystal) and site 3 of O's 4 kinds (2 Ga and 2 Zn at a mean 2.03 Å in the crystal). Its own record has further notes. HSE06's, DD-r²SCAN's and HISS's rest on an extended curve. In r²SCAN the carrier moves to other atoms on the way to the valence band, and the curves follow it."}, {"member": "N_O–F_i", "note": "It lies on site 3 of O's 4 kinds (2 Ga and 2 Zn at a mean 2.03 Å in the crystal). Its own record has further notes."}, {"member": "N_O–Zn_Ga", "note": "It lies on site 3 of O's 4 kinds (2 Ga and 2 Zn at a mean 2.03 Å in the crystal). Its own record has further notes."}]}]}